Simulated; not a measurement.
{"material": "amorphous Ga₀.₆Si₀.₄O₁.₇ on GaN", "family": "amorphous insulators on GaN and silicon carbide", "design": {"channel": "GaN", "host": "Ga", "guest": "Si", "share": 0.4, "nitrogen": 0}, "what": "one periodic stack of amorphous Ga₀.₆Si₀.₄O₁.₇ and GaN(0001), with two interfaces", "formula": "Ga148H18N120O89Si19", "method": "Quenched from the melt with the learned potential PET-MAD, and partly relaxed in r²SCAN with the channel's inner planes held. The barriers use this stack's line-up, HSE06 edges for the channel, and dielectric-dependent PBE0 edges for the vibrating glass. The channel is two mirrored halves, whose backs are capped with hydrogen and face each other across a gap.", "check_against_measurements": {"summary": "Barriers for holes were compared with 18 photoemission values from three groups, mostly of simple oxides on GaN. A change of insulator within one group's values was 0.63 eV off, against 1.03 eV for predicting no change, but among the metal oxides alone it was hardly better than predicting no change. Barriers for electrons failed the same check (1.6 eV off, no better than no change), and oxynitrides, the interface's own dipole and the other properties are unchecked.", "properties": {"barrier for holes": {"bar": "missed, with an error in a change of 0.63 eV, where 0.5 was allowed and predicting no change gives 1.03", "least_change_taken_as_resolved": "0.65 eV"}}, "failed": {"barrier for electrons": "an error in a change of 1.63 eV, against a bar of 0.50 and 1.60 for predicting no change"}}, "known_limit": "Against 12 measured cases on GaN and SiC, ten of this method's conduction edges were within about 0.8 eV, as often high as low. MgO's was about 3 eV too low, and that of an oxide of Al and Ti 1.5 eV too high. So a change in the barrier for electrons between insulators was no better than predicting none.", "caveats": ["By our own rule, a cell is partly crystallised if its cations' strongest Bragg peak is over half a perfect crystal's. Glassy ones have 0.15 to 0.4 of it, and some lie between.", "The hybrid's gaps of these glasses can miss those of real films by about 2 eV either way. Silica's is 9.9 eV against a measured 8.9 (Afanas'ev and Stesmans, 2000), and MgO's barriers on GaN are 2.3 eV for holes and 0.1 for electrons, against a measured 1.2 and 2.8 (Supardan and colleagues, 2019)."], "against_photoemission": "This very pair wasn't compared. In the check's Ga₂O₃ on GaN, the insulator's conduction edge over the channel's valence edge is 0.38 eV below one group's measured value, and the barrier for holes is within 0.1 eV of one group's measured value. This design may miss by another amount.", "quench_ps": 13.8, "partly_crystallised": false, "strongest_bragg_peak_of_the_cations": 0.197, "barriers_ev": {"electrons": 1.451, "holes": 1.78}, "r2scan_gap_at_one_k_point_ev": 2.061, "largest_force_left_ev_angstrom": 0.126, "structure_from_learned_potential": {"lattice_angstrom": [[9.567, 5.524, 0.0], [-9.567, 5.524, 0.0], [0.0, 0.0, 47.514]], "sites_fractional": [["Ga", 0.9986, 0.4945, 0.5873], ["Ga", 0.1712, 0.8331, 0.5902], ["Ga", 0.9958, 0.9953, 0.5917], ["Ga", 0.1705, 0.3388, 0.589], ["Ga", 0.3354, 0.6685, 0.5887], ["Ga", 0.3298, 0.1626, 0.5937], ["Ga", 0.4985, 0.5007, 0.59], ["Ga", 0.6679, 0.8329, 0.5913], ["Ga", 0.4988, 0.9971, 0.5904], ["Ga", 0.6642, 0.3297, 0.59], ["Ga", 0.841, 0.6691, 0.591], ["Ga", 0.8332, 0.1628, 0.5893], ["N", 0.1662, 0.6631, 0.5762], ["N", 0.3343, 0.0016, 0.5769], ["N", 0.1637, 0.166, 0.579], ["N", 0.3336, 0.5024, 0.5752], ["N", 0.5016, 0.8312, 0.5762], ["N", 0.4956, 0.3309, 0.5781], ["N", 0.6717, 0.6655, 0.5783], ["N", 0.8342, 0.9977, 0.5763], ["N", 0.6664, 0.1631, 0.5769], ["N", 0.8315, 0.4996, 0.577], ["N", 0.0046, 0.834, 0.5771], ["N", 0.9997, 0.3284, 0.5758], ["Ga", 0.1672, 0.6668, 0.5354], ["Ga", 0.3337, 0.0009, 0.5362], ["Ga", 0.1664, 0.1659, 0.5369], ["Ga", 0.3334, 0.5006, 0.535], ["Ga", 0.5007, 0.8333, 0.5357], ["Ga", 0.4985, 0.3323, 0.5366], ["Ga", 0.6676, 0.6669, 0.5366], ["Ga", 0.8337, 0.9995, 0.5359], ["Ga", 0.6664, 0.1657, 0.5359], ["Ga", 0.8323, 0.5003, 0.5358], ["Ga", 0.0007, 0.8336, 0.5361], ["Ga", 0.9999, 0.332, 0.5351], ["N", 0.0, 0.5, 0.5224], ["N", 0.1667, 0.8333, 0.5224], ["N", 0.0, 0.0, 0.5224], ["N", 0.1667, 0.3333, 0.5224], ["N", 0.3333, 0.6667, 0.5224], ["N", 0.3333, 0.1667, 0.5224], ["N", 0.5, 0.5, 0.5224], ["N", 0.6667, 0.8333, 0.5224], ["N", 0.5, 0.0, 0.5224], ["N", 0.6667, 0.3333, 0.5224], ["N", 0.8333, 0.6667, 0.5224], ["N", 0.8333, 0.1667, 0.5224], ["Ga", 0.0, 0.5, 0.4812], ["Ga", 0.1667, 0.8333, 0.4812], ["Ga", 0.0, 0.0, 0.4812], ["Ga", 0.1667, 0.3333, 0.4812], ["Ga", 0.3333, 0.6667, 0.4812], ["Ga", 0.3333, 0.1667, 0.4812], ["Ga", 0.5, 0.5, 0.4812], ["Ga", 0.6667, 0.8333, 0.4812], ["Ga", 0.5, 0.0, 0.4812], ["Ga", 0.6667, 0.3333, 0.4812], ["Ga", 0.8333, 0.6667, 0.4812], ["Ga", 0.8333, 0.1667, 0.4812], ["N", 0.1667, 0.6667, 0.4677], ["N", 0.3333, 1.0, 0.4677], ["N", 0.1667, 0.1667, 0.4677], ["N", 0.3333, 0.5, 0.4677], ["N", 0.5, 0.8333, 0.4677], ["N", 0.5, 0.3333, 0.4677], ["N", 0.6667, 0.6667, 0.4677], ["N", 0.8333, 1.0, 0.4677], ["N", 0.6667, 0.1667, 0.4677], ["N", 0.8333, 0.5, 0.4677], ["N", 0.0, 0.8333, 0.4677], ["N", 1.0, 0.3333, 0.4677], ["Ga", 0.1667, 0.6667, 0.4265], ["Ga", 0.3333, 1.0, 0.4265], ["Ga", 0.1667, 0.1667, 0.4265], ["Ga", 0.3333, 0.5, 0.4265], ["Ga", 0.5, 0.8333, 0.4265], ["Ga", 0.5, 0.3333, 0.4265], ["Ga", 0.6667, 0.6667, 0.4265], ["Ga", 0.8333, 1.0, 0.4265], ["Ga", 0.6667, 0.1667, 0.4265], ["Ga", 0.8333, 0.5, 0.4265], ["Ga", 0.0, 0.8333, 0.4265], ["Ga", 1.0, 0.3333, 0.4265], ["N", 0.0, 0.5, 0.4131], ["N", 0.1667, 0.8333, 0.4131], ["N", 0.0, 0.0, 0.4131], ["N", 0.1667, 0.3333, 0.4131], ["N", 0.3333, 0.6667, 0.4131], ["N", 0.3333, 0.1667, 0.4131], ["N", 0.5, 0.5, 0.4131], ["N", 0.6667, 0.8333, 0.4131], ["N", 0.5, 0.0, 0.4131], ["N", 0.6667, 0.3333, 0.4131], ["N", 0.8333, 0.6667, 0.4131], ["N", 0.8333, 0.1667, 0.4131], ["Ga", 0.0, 0.5, 0.3719], ["Ga", 0.1667, 0.8333, 0.3719], ["Ga", 0.0, 0.0, 0.3719], ["Ga", 0.1667, 0.3333, 0.3719], ["Ga", 0.3333, 0.6667, 0.3719], ["Ga", 0.3333, 0.1667, 0.3719], ["Ga", 0.5, 0.5, 0.3719], ["Ga", 0.6667, 0.8333, 0.3719], ["Ga", 0.5, 0.0, 0.3719], ["Ga", 0.6667, 0.3333, 0.3719], ["Ga", 0.8333, 0.6667, 0.3719], ["Ga", 0.8333, 0.1667, 0.3719], ["N", 0.1667, 0.6667, 0.3584], ["N", 0.3333, 1.0, 0.3584], ["N", 0.1667, 0.1667, 0.3584], ["N", 0.3333, 0.5, 0.3584], ["N", 0.5, 0.8333, 0.3584], ["N", 0.5, 0.3333, 0.3584], ["N", 0.6667, 0.6667, 0.3584], ["N", 0.8333, 1.0, 0.3584], ["N", 0.6667, 0.1667, 0.3584], ["N", 0.8333, 0.5, 0.3584], ["N", 0.0, 0.8333, 0.3584], ["N", 1.0, 0.3333, 0.3584], ["H", 0.3333, 1.0, 0.3369], ["H", 0.1667, 0.1667, 0.3369], ["H", 0.3333, 0.5, 0.3369], ["H", 0.5, 0.8333, 0.3369], ["H", 0.6667, 0.6667, 0.3369], ["H", 0.6667, 0.1667, 0.3369], ["H", 0.8333, 0.5, 0.3369], ["H", 0.0, 0.8333, 0.3369], ["H", 1.0, 0.3333, 0.3369], ["Ga", 0.0049, 0.5038, 0.001], ["Ga", 0.1668, 0.8355, 0.0], ["Ga", 0.9964, 0.0033, 0.9954], ["Ga", 0.1688, 0.339, 0.9994], ["Ga", 0.3365, 0.6697, 0.0008], ["Ga", 0.3318, 0.1708, 0.0017], ["Ga", 0.5081, 0.5117, 0.9981], ["Ga", 0.657, 0.8229, 0.0002], ["Ga", 0.5063, 0.003, 0.9999], ["Ga", 0.6591, 0.3268, 0.0021], ["Ga", 0.8345, 0.6728, 0.9997], ["Ga", 0.8361, 0.1766, 0.0017], ["N", 0.1672, 0.6691, 0.0145], ["N", 0.3363, 0.0035, 0.012], ["N", 0.16, 0.1646, 0.0122], ["N", 0.3381, 0.5032, 0.0127], ["N", 0.498, 0.8361, 0.0151], ["N", 0.4974, 0.3383, 0.0144], ["N", 0.6698, 0.6663, 0.0154], ["N", 0.8293, 0.9993, 0.0099], ["N", 0.6672, 0.1665, 0.0156], ["N", 0.8323, 0.4998, 0.0114], ["N", 0.0013, 0.8417, 0.0119], ["N", 0.0042, 0.3388, 0.0145], ["Ga", 0.1672, 0.6671, 0.055], ["Ga", 0.3344, 0.0003, 0.0541], ["Ga", 0.1647, 0.1658, 0.054], ["Ga", 0.3349, 0.5005, 0.0541], ["Ga", 0.4997, 0.8337, 0.0551], ["Ga", 0.4995, 0.3348, 0.0549], ["Ga", 0.6662, 0.6657, 0.0552], ["Ga", 0.833, 0.999, 0.0534], ["Ga", 0.6662, 0.1659, 0.0556], ["Ga", 0.8333, 0.5004, 0.054], ["Ga", 0.0002, 0.8352, 0.0538], ["Ga", 0.0012, 0.3345, 0.0551], ["N", 0.0, 0.5, 0.0681], ["N", 0.1667, 0.8333, 0.0681], ["N", 0.0, 0.0, 0.0681], ["N", 0.1667, 0.3333, 0.0681], ["N", 0.3333, 0.6667, 0.0681], ["N", 0.3333, 0.1667, 0.0681], ["N", 0.5, 0.5, 0.0681], ["N", 0.6667, 0.8333, 0.0681], ["N", 0.5, 0.0, 0.0681], ["N", 0.6667, 0.3333, 0.0681], ["N", 0.8333, 0.6667, 0.0681], ["N", 0.8333, 0.1667, 0.0681], ["Ga", 0.0, 0.5, 0.1093], ["Ga", 0.1667, 0.8333, 0.1093], ["Ga", 0.0, 0.0, 0.1093], ["Ga", 0.1667, 0.3333, 0.1093], ["Ga", 0.3333, 0.6667, 0.1093], ["Ga", 0.3333, 0.1667, 0.1093], ["Ga", 0.5, 0.5, 0.1093], ["Ga", 0.6667, 0.8333, 0.1093], ["Ga", 0.5, 0.0, 0.1093], ["Ga", 0.6667, 0.3333, 0.1093], ["Ga", 0.8333, 0.6667, 0.1093], ["Ga", 0.8333, 0.1667, 0.1093], ["N", 0.1667, 0.6667, 0.1228], ["N", 0.3333, 1.0, 0.1228], ["N", 0.1667, 0.1667, 0.1228], ["N", 0.3333, 0.5, 0.1228], ["N", 0.5, 0.8333, 0.1228], ["N", 0.5, 0.3333, 0.1228], ["N", 0.6667, 0.6667, 0.1228], ["N", 0.8333, 1.0, 0.1228], ["N", 0.6667, 0.1667, 0.1228], ["N", 0.8333, 0.5, 0.1228], ["N", 0.0, 0.8333, 0.1228], ["N", 1.0, 0.3333, 0.1228], ["Ga", 0.1667, 0.6667, 0.164], ["Ga", 0.3333, 1.0, 0.164], ["Ga", 0.1667, 0.1667, 0.164], ["Ga", 0.3333, 0.5, 0.164], ["Ga", 0.5, 0.8333, 0.164], ["Ga", 0.5, 0.3333, 0.164], ["Ga", 0.6667, 0.6667, 0.164], ["Ga", 0.8333, 1.0, 0.164], ["Ga", 0.6667, 0.1667, 0.164], ["Ga", 0.8333, 0.5, 0.164], ["Ga", 0.0, 0.8333, 0.164], ["Ga", 1.0, 0.3333, 0.164], ["N", 0.0, 0.5, 0.1775], ["N", 0.1667, 0.8333, 0.1775], ["N", 0.0, 0.0, 0.1775], ["N", 0.1667, 0.3333, 0.1775], ["N", 0.3333, 0.6667, 0.1775], ["N", 0.3333, 0.1667, 0.1775], ["N", 0.5, 0.5, 0.1775], ["N", 0.6667, 0.8333, 0.1775], ["N", 0.5, 0.0, 0.1775], ["N", 0.6667, 0.3333, 0.1775], ["N", 0.8333, 0.6667, 0.1775], ["N", 0.8333, 0.1667, 0.1775], ["Ga", 0.0, 0.5, 0.2186], ["Ga", 0.1667, 0.8333, 0.2186], ["Ga", 0.0, 0.0, 0.2186], ["Ga", 0.1667, 0.3333, 0.2186], ["Ga", 0.3333, 0.6667, 0.2186], ["Ga", 0.3333, 0.1667, 0.2186], ["Ga", 0.5, 0.5, 0.2186], ["Ga", 0.6667, 0.8333, 0.2186], ["Ga", 0.5, 0.0, 0.2186], ["Ga", 0.6667, 0.3333, 0.2186], ["Ga", 0.8333, 0.6667, 0.2186], ["Ga", 0.8333, 0.1667, 0.2186], ["N", 0.1667, 0.6667, 0.2321], ["N", 0.3333, 1.0, 0.2321], ["N", 0.1667, 0.1667, 0.2321], ["N", 0.3333, 0.5, 0.2321], ["N", 0.5, 0.8333, 0.2321], ["N", 0.5, 0.3333, 0.2321], ["N", 0.6667, 0.6667, 0.2321], ["N", 0.8333, 1.0, 0.2321], ["N", 0.6667, 0.1667, 0.2321], ["N", 0.8333, 0.5, 0.2321], ["N", 0.0, 0.8333, 0.2321], ["N", 1.0, 0.3333, 0.2321], ["H", 0.3333, 1.0, 0.2536], ["H", 0.1667, 0.1667, 0.2536], ["H", 0.3333, 0.5, 0.2536], ["H", 0.5, 0.8333, 0.2536], ["H", 0.6667, 0.6667, 0.2536], ["H", 0.6667, 0.1667, 0.2536], ["H", 0.8333, 0.5, 0.2536], ["H", 0.0, 0.8333, 0.2536], ["H", 1.0, 0.3333, 0.2536], ["O", 0.9836, 0.3108, 0.7738], ["Ga", 0.432, 0.4044, 0.6856], ["O", 0.3174, 0.2158, 0.6918], ["Ga", 0.7324, 0.912, 0.7075], ["O", 0.7425, 0.4299, 0.8703], ["O", 0.3428, 0.8737, 0.6748], ["O", 0.1832, 0.4035, 0.6276], ["Ga", 0.9044, 0.1366, 0.7584], ["Ga", 0.0276, 0.8425, 0.7139], ["Ga", 0.0083, 0.6732, 0.7902], ["O", 0.7517, 0.3323, 0.8071], ["Si", 0.7124, 0.5809, 0.9418], ["O", 0.8967, 0.8766, 0.9054], ["Ga", 0.5095, 0.0159, 0.6874], ["O", 0.6841, 0.8445, 0.6287], ["Si", 0.3933, 0.0215, 0.8642], ["Ga", 0.1965, 0.1, 0.6606], ["Si", 0.1648, 0.6817, 0.949], ["Si", 0.5119, 0.4398, 0.7497], ["O", 0.0631, 0.9062, 0.6742], ["O", 0.9168, 0.6152, 0.8235], ["Ga", 0.7403, 0.5735, 0.6907], ["O", 0.7657, 0.0625, 0.732], ["O", 0.891, 0.4954, 0.7665], ["Ga", 0.6973, 0.2499, 0.8805], ["Ga", 0.8664, 0.4479, 0.8414], ["Si", 0.6484, 0.3318, 0.6595], ["O", 0.6522, 0.2996, 0.6272], ["O", 0.5947, 0.2495, 0.9663], ["O", 0.1464, 0.8051, 0.9621], ["Si", 0.3323, 0.8288, 0.6425], ["O", 0.4753, 0.9976, 0.7269], ["O", 0.7214, 0.0706, 0.7844], ["O", 0.3096, 0.1398, 0.6313], ["Ga", 0.9849, 0.1729, 0.8651], ["O", 0.2534, 0.2564, 0.9084], ["O", 0.5446, 0.9787, 0.9624], ["O", 0.6553, 0.6058, 0.9134], ["O", 0.1527, 0.3177, 0.8591], ["O", 0.0617, 0.5403, 0.8524], ["O", 0.3373, 0.6761, 0.6323], ["Si", 0.3358, 0.5273, 0.6421], ["Si", 0.27, 0.9763, 0.8063], ["Ga", 0.3138, 0.658, 0.7925], ["O", 0.8373, 0.2344, 0.9649], ["O", 0.4543, 0.7745, 0.77], ["Si", 0.9062, 0.8346, 0.8726], ["Ga", 0.9647, 0.5797, 0.6494], ["O", 0.8075, 0.7054, 0.9631], ["Ga", 0.2276, 0.1859, 0.7266], ["O", 0.9425, 0.1553, 0.824], ["O", 0.0575, 0.1874, 0.7227], ["O", 0.322, 0.5753, 0.8222], ["O", 0.5578, 0.4635, 0.9603], ["O", 0.5822, 0.1987, 0.6793], ["Ga", 0.0138, 0.0422, 0.8156], ["O", 0.6707, 0.2552, 0.7526], ["O", 0.0113, 0.0465, 0.9519], ["O", 0.459, 0.521, 0.6261], ["O", 0.7059, 0.7792, 0.7719], ["O", 0.1724, 0.3515, 0.9618], ["Si", 0.9224, 0.8285, 0.6523], ["Si", 0.0007, 0.18, 0.6899], ["Ga", 0.864, 0.3854, 0.9425], ["O", 0.9466, 0.0113, 0.7767], ["Si", 0.02, 0.4586, 0.7605], ["O", 0.1764, 0.0046, 0.731], ["O", 0.4692, 0.5537, 0.7598], ["O", 0.9046, 0.6936, 0.6316], ["O", 0.111, 0.2041, 0.6653], ["O", 0.1799, 0.6887, 0.9155], ["O", 0.472, 0.9517, 0.6275], ["O", 0.0345, 0.8051, 0.8719], ["O", 0.3899, 0.033, 0.8302], ["O", 0.1735, 0.8043, 0.8129], ["Ga", 0.4988, 0.8001, 0.9463], ["O", 0.9109, 0.6468, 0.7096], ["O", 0.9545, 0.9794, 0.8534], ["Ga", 0.7519, 0.9983, 0.6496], ["O", 0.7641, 0.2432, 0.9155], ["O", 0.9573, 0.7823, 0.7718], ["O", 0.4727, 0.3957, 0.8715], ["O", 0.9479, 0.1345, 0.9031], ["O", 0.3464, 0.9874, 0.7769], ["Ga", 0.0658, 0.6092, 0.7074], ["O", 0.4984, 0.2768, 0.9166], ["Si", 0.8677, 0.8514, 0.7625], ["O", 0.5834, 0.4372, 0.665], ["Si", 0.8975, 0.9997, 0.9235], ["O", 0.1084, 0.6116, 0.6713], ["O", 0.4609, 0.8375, 0.912], ["O", 0.3288, 0.1118, 0.8774], ["Si", 0.5553, 0.7224, 0.7557], ["O", 0.1894, 0.8032, 0.6275], ["O", 0.8254, 0.2567, 0.8525], ["Ga", 0.0889, 0.7191, 0.8482], ["O", 0.3017, 0.8497, 0.8711], ["O", 0.032, 0.5256, 0.9599], ["O", 0.346, 0.5019, 0.6751], ["O", 0.9667, 0.4536, 0.6251], ["O", 0.0608, 0.4716, 0.7285], ["O", 0.1548, 0.7738, 0.7277], ["Ga", 0.2981, 0.9383, 0.7406], ["O", 0.3702, 0.2922, 0.7498], ["Ga", 0.797, 0.1852, 0.8147], ["Si", 0.3187, 0.745, 0.8947], ["Si", 0.7262, 0.3762, 0.7751], ["O", 0.1743, 0.047, 0.8083], ["O", 0.6323, 0.9563, 0.6795], ["O", 0.7451, 0.9587, 0.9365], ["Si", 0.497, 0.2957, 0.95], ["O", 0.7886, 0.7456, 0.6732], ["O", 0.5836, 0.7631, 0.7232], ["O", 0.8585, 0.162, 0.6284], ["O", 0.1322, 0.5962, 0.7793], ["O", 0.5503, 0.0806, 0.8746], ["Ga", 0.2116, 0.4968, 0.853], ["O", 0.7851, 0.4883, 0.9366], ["O", 0.3177, 0.6162, 0.8805], ["O", 0.7615, 0.7074, 0.861], ["O", 0.879, 0.872, 0.7283], ["O", 0.8778, 0.0188, 0.6819], ["O", 0.8049, 0.4567, 0.6708], ["Ga", 0.0031, 0.3281, 0.6449], ["O", 0.3077, 0.6904, 0.9623], ["O", 0.3353, 0.2047, 0.9621], ["O", 0.6314, 0.4499, 0.7717], ["O", 0.5726, 0.4821, 0.7166], ["O", 0.5553, 0.7117, 0.97], ["Ga", 0.6223, 0.073, 0.7525], ["Ga", 0.1808, 0.2188, 0.9426], ["Ga", 0.651, 0.5387, 0.8778], ["O", 0.9716, 0.9565, 0.6302], ["Si", 0.383, 0.2651, 0.8918], ["Ga", 0.7006, 0.0972, 0.9414], ["O", 0.9538, 0.2923, 0.6817]]}, "structure_after_r2scan": {"lattice_angstrom": [[9.567, 5.524, 0.0], [-9.567, 5.524, 0.0], [0.0, 0.0, 47.514]], "sites_fractional": [["Ga", 0.9986, 0.4946, 0.5877], ["Ga", 0.1714, 0.8331, 0.5903], ["Ga", 0.9959, 0.9953, 0.5917], ["Ga", 0.1707, 0.339, 0.589], ["Ga", 0.3351, 0.6684, 0.5888], ["Ga", 0.3296, 0.1625, 0.5937], ["Ga", 0.4991, 0.5015, 0.5901], ["Ga", 0.6678, 0.8336, 0.5916], ["Ga", 0.4985, 0.9969, 0.5905], ["Ga", 0.6641, 0.3297, 0.5903], ["Ga", 0.8412, 0.6691, 0.5912], ["Ga", 0.8331, 0.1626, 0.5896], ["N", 0.1662, 0.6631, 0.5763], ["N", 0.3342, 0.0016, 0.5769], ["N", 0.1637, 0.1662, 0.5789], ["N", 0.334, 0.5028, 0.5752], ["N", 0.5012, 0.8311, 0.5763], ["N", 0.4959, 0.3313, 0.5783], ["N", 0.6722, 0.6665, 0.5784], ["N", 0.8343, 0.9979, 0.5764], ["N", 0.6664, 0.1633, 0.5772], ["N", 0.8317, 0.4996, 0.5772], ["N", 0.0048, 0.834, 0.5773], ["N", 0.9997, 0.3287, 0.576], ["Ga", 0.1672, 0.6668, 0.5355], ["Ga", 0.3337, 0.0009, 0.5363], ["Ga", 0.1663, 0.166, 0.5369], ["Ga", 0.3335, 0.5007, 0.535], ["Ga", 0.5007, 0.8334, 0.5358], ["Ga", 0.4985, 0.3324, 0.5368], ["Ga", 0.6678, 0.6671, 0.5367], ["Ga", 0.8336, 0.9995, 0.5359], ["Ga", 0.6664, 0.1657, 0.5361], ["Ga", 0.8323, 0.5003, 0.5359], ["Ga", 0.0008, 0.8337, 0.5361], ["Ga", 0.9999, 0.332, 0.5353], ["N", 0.0, 0.5, 0.5224], ["N", 0.1667, 0.8333, 0.5224], ["N", 0.0, 0.0, 0.5224], ["N", 0.1667, 0.3333, 0.5224], ["N", 0.3333, 0.6667, 0.5224], ["N", 0.3333, 0.1667, 0.5224], ["N", 0.5, 0.5, 0.5224], ["N", 0.6667, 0.8333, 0.5224], ["N", 0.5, 0.0, 0.5224], ["N", 0.6667, 0.3333, 0.5224], ["N", 0.8333, 0.6667, 0.5224], ["N", 0.8333, 0.1667, 0.5224], ["Ga", 0.0, 0.5, 0.4812], ["Ga", 0.1667, 0.8333, 0.4812], ["Ga", 0.0, 0.0, 0.4812], ["Ga", 0.1667, 0.3333, 0.4812], ["Ga", 0.3333, 0.6667, 0.4812], ["Ga", 0.3333, 0.1667, 0.4812], ["Ga", 0.5, 0.5, 0.4812], ["Ga", 0.6667, 0.8333, 0.4812], ["Ga", 0.5, 0.0, 0.4812], ["Ga", 0.6667, 0.3333, 0.4812], ["Ga", 0.8333, 0.6667, 0.4812], ["Ga", 0.8333, 0.1667, 0.4812], ["N", 0.1667, 0.6667, 0.4677], ["N", 0.3333, 1.0, 0.4677], ["N", 0.1667, 0.1667, 0.4677], ["N", 0.3333, 0.5, 0.4677], ["N", 0.5, 0.8333, 0.4677], ["N", 0.5, 0.3333, 0.4677], ["N", 0.6667, 0.6667, 0.4677], ["N", 0.8333, 1.0, 0.4677], ["N", 0.6667, 0.1667, 0.4677], ["N", 0.8333, 0.5, 0.4677], ["N", 0.0, 0.8333, 0.4677], ["N", 1.0, 0.3333, 0.4677], ["Ga", 0.1667, 0.6667, 0.4265], ["Ga", 0.3333, 1.0, 0.4265], ["Ga", 0.1667, 0.1667, 0.4265], ["Ga", 0.3333, 0.5, 0.4265], ["Ga", 0.5, 0.8333, 0.4265], ["Ga", 0.5, 0.3333, 0.4265], ["Ga", 0.6667, 0.6667, 0.4265], ["Ga", 0.8333, 1.0, 0.4265], ["Ga", 0.6667, 0.1667, 0.4265], ["Ga", 0.8333, 0.5, 0.4265], ["Ga", 0.0, 0.8333, 0.4265], ["Ga", 1.0, 0.3333, 0.4265], ["N", 0.0, 0.5, 0.4131], ["N", 0.1667, 0.8333, 0.4131], ["N", 0.0, 0.0, 0.4131], ["N", 0.1667, 0.3333, 0.4131], ["N", 0.3333, 0.6667, 0.4131], ["N", 0.3333, 0.1667, 0.4131], ["N", 0.5, 0.5, 0.4131], ["N", 0.6667, 0.8333, 0.4131], ["N", 0.5, 0.0, 0.4131], ["N", 0.6667, 0.3333, 0.4131], ["N", 0.8333, 0.6667, 0.4131], ["N", 0.8333, 0.1667, 0.4131], ["Ga", 0.0, 0.5, 0.3719], ["Ga", 0.1667, 0.8333, 0.3719], ["Ga", 0.0, 0.0, 0.3719], ["Ga", 0.1667, 0.3333, 0.3719], ["Ga", 0.3333, 0.6667, 0.3719], ["Ga", 0.3333, 0.1667, 0.3719], ["Ga", 0.5, 0.5, 0.3719], ["Ga", 0.6667, 0.8333, 0.3719], ["Ga", 0.5, 0.0, 0.3719], ["Ga", 0.6667, 0.3333, 0.3719], ["Ga", 0.8333, 0.6667, 0.3719], ["Ga", 0.8333, 0.1667, 0.3719], ["N", 0.1667, 0.6667, 0.3584], ["N", 0.3333, 1.0, 0.3584], ["N", 0.1667, 0.1667, 0.3584], ["N", 0.3333, 0.5, 0.3584], ["N", 0.5, 0.8333, 0.3584], ["N", 0.5, 0.3333, 0.3584], ["N", 0.6667, 0.6667, 0.3584], ["N", 0.8333, 1.0, 0.3584], ["N", 0.6667, 0.1667, 0.3584], ["N", 0.8333, 0.5, 0.3584], ["N", 0.0, 0.8333, 0.3584], ["N", 1.0, 0.3333, 0.3584], ["H", 0.3333, 1.0, 0.3369], ["H", 0.1667, 0.1667, 0.3369], ["H", 0.3333, 0.5, 0.3369], ["H", 0.5, 0.8333, 0.3369], ["H", 0.6667, 0.6667, 0.3369], ["H", 0.6667, 0.1667, 0.3369], ["H", 0.8333, 0.5, 0.3369], ["H", 0.0, 0.8333, 0.3369], ["H", 1.0, 0.3333, 0.3369], ["Ga", 0.0048, 0.5034, 0.001], ["Ga", 0.1667, 0.8349, 0.9999], ["Ga", 0.9969, 0.003, 0.9958], ["Ga", 0.1687, 0.3385, 0.9997], ["Ga", 0.3362, 0.6694, 0.0009], ["Ga", 0.3321, 0.1709, 0.0017], ["Ga", 0.5085, 0.5121, 0.9983], ["Ga", 0.6573, 0.8227, 0.0002], ["Ga", 0.5062, 0.0025, 0.9998], ["Ga", 0.6589, 0.3261, 0.0021], ["Ga", 0.8345, 0.6726, 0.9999], ["Ga", 0.8363, 0.1763, 0.0016], ["N", 0.1671, 0.6687, 0.0145], ["N", 0.3364, 0.0033, 0.0119], ["N", 0.1609, 0.1646, 0.0125], ["N", 0.3383, 0.5032, 0.0128], ["N", 0.4982, 0.8358, 0.015], ["N", 0.4978, 0.3382, 0.0144], ["N", 0.6702, 0.6664, 0.0155], ["N", 0.8295, 0.9995, 0.0102], ["N", 0.6669, 0.166, 0.0155], ["N", 0.8323, 0.4995, 0.0114], ["N", 0.0018, 0.841, 0.0121], ["N", 0.0042, 0.3388, 0.0146], ["Ga", 0.1671, 0.667, 0.055], ["Ga", 0.3343, 0.0002, 0.054], ["Ga", 0.1649, 0.1658, 0.0541], ["Ga", 0.3349, 0.5006, 0.0541], ["Ga", 0.4997, 0.8337, 0.0551], ["Ga", 0.4996, 0.3348, 0.0549], ["Ga", 0.6662, 0.6658, 0.0553], ["Ga", 0.8329, 0.9991, 0.0534], ["Ga", 0.6661, 0.1658, 0.0556], ["Ga", 0.8332, 0.5003, 0.054], ["Ga", 0.0002, 0.8351, 0.0538], ["Ga", 0.0011, 0.3345, 0.0551], ["N", 0.0, 0.5, 0.0681], ["N", 0.1667, 0.8333, 0.0681], ["N", 0.0, 0.0, 0.0681], ["N", 0.1667, 0.3333, 0.0681], ["N", 0.3333, 0.6667, 0.0681], ["N", 0.3333, 0.1667, 0.0681], ["N", 0.5, 0.5, 0.0681], ["N", 0.6667, 0.8333, 0.0681], ["N", 0.5, 0.0, 0.0681], ["N", 0.6667, 0.3333, 0.0681], ["N", 0.8333, 0.6667, 0.0681], ["N", 0.8333, 0.1667, 0.0681], ["Ga", 0.0, 0.5, 0.1093], ["Ga", 0.1667, 0.8333, 0.1093], ["Ga", 0.0, 0.0, 0.1093], ["Ga", 0.1667, 0.3333, 0.1093], ["Ga", 0.3333, 0.6667, 0.1093], ["Ga", 0.3333, 0.1667, 0.1093], ["Ga", 0.5, 0.5, 0.1093], ["Ga", 0.6667, 0.8333, 0.1093], ["Ga", 0.5, 0.0, 0.1093], ["Ga", 0.6667, 0.3333, 0.1093], ["Ga", 0.8333, 0.6667, 0.1093], ["Ga", 0.8333, 0.1667, 0.1093], ["N", 0.1667, 0.6667, 0.1228], ["N", 0.3333, 1.0, 0.1228], ["N", 0.1667, 0.1667, 0.1228], ["N", 0.3333, 0.5, 0.1228], ["N", 0.5, 0.8333, 0.1228], ["N", 0.5, 0.3333, 0.1228], ["N", 0.6667, 0.6667, 0.1228], ["N", 0.8333, 1.0, 0.1228], ["N", 0.6667, 0.1667, 0.1228], ["N", 0.8333, 0.5, 0.1228], ["N", 0.0, 0.8333, 0.1228], ["N", 1.0, 0.3333, 0.1228], ["Ga", 0.1667, 0.6667, 0.164], ["Ga", 0.3333, 1.0, 0.164], ["Ga", 0.1667, 0.1667, 0.164], ["Ga", 0.3333, 0.5, 0.164], ["Ga", 0.5, 0.8333, 0.164], ["Ga", 0.5, 0.3333, 0.164], ["Ga", 0.6667, 0.6667, 0.164], ["Ga", 0.8333, 1.0, 0.164], ["Ga", 0.6667, 0.1667, 0.164], ["Ga", 0.8333, 0.5, 0.164], ["Ga", 0.0, 0.8333, 0.164], ["Ga", 1.0, 0.3333, 0.164], ["N", 0.0, 0.5, 0.1775], ["N", 0.1667, 0.8333, 0.1775], ["N", 0.0, 0.0, 0.1775], ["N", 0.1667, 0.3333, 0.1775], ["N", 0.3333, 0.6667, 0.1775], ["N", 0.3333, 0.1667, 0.1775], ["N", 0.5, 0.5, 0.1775], ["N", 0.6667, 0.8333, 0.1775], ["N", 0.5, 0.0, 0.1775], ["N", 0.6667, 0.3333, 0.1775], ["N", 0.8333, 0.6667, 0.1775], ["N", 0.8333, 0.1667, 0.1775], ["Ga", 0.0, 0.5, 0.2186], ["Ga", 0.1667, 0.8333, 0.2186], ["Ga", 0.0, 0.0, 0.2186], ["Ga", 0.1667, 0.3333, 0.2186], ["Ga", 0.3333, 0.6667, 0.2186], ["Ga", 0.3333, 0.1667, 0.2186], ["Ga", 0.5, 0.5, 0.2186], ["Ga", 0.6667, 0.8333, 0.2186], ["Ga", 0.5, 0.0, 0.2186], ["Ga", 0.6667, 0.3333, 0.2186], ["Ga", 0.8333, 0.6667, 0.2186], ["Ga", 0.8333, 0.1667, 0.2186], ["N", 0.1667, 0.6667, 0.2321], ["N", 0.3333, 1.0, 0.2321], ["N", 0.1667, 0.1667, 0.2321], ["N", 0.3333, 0.5, 0.2321], ["N", 0.5, 0.8333, 0.2321], ["N", 0.5, 0.3333, 0.2321], ["N", 0.6667, 0.6667, 0.2321], ["N", 0.8333, 1.0, 0.2321], ["N", 0.6667, 0.1667, 0.2321], ["N", 0.8333, 0.5, 0.2321], ["N", 0.0, 0.8333, 0.2321], ["N", 1.0, 0.3333, 0.2321], ["H", 0.3333, 1.0, 0.2536], ["H", 0.1667, 0.1667, 0.2536], ["H", 0.3333, 0.5, 0.2536], ["H", 0.5, 0.8333, 0.2536], ["H", 0.6667, 0.6667, 0.2536], ["H", 0.6667, 0.1667, 0.2536], ["H", 0.8333, 0.5, 0.2536], ["H", 0.0, 0.8333, 0.2536], ["H", 1.0, 0.3333, 0.2536], ["O", 0.9817, 0.3155, 0.7757], ["Ga", 0.4328, 0.4072, 0.686], ["O", 0.3172, 0.2185, 0.6917], ["Ga", 0.7337, 0.9207, 0.7087], ["O", 0.7389, 0.4352, 0.8713], ["O", 0.3432, 0.8748, 0.6751], ["O", 0.185, 0.4052, 0.6275], ["Ga", 0.8926, 0.1376, 0.7621], ["Ga", 0.0266, 0.8468, 0.7145], ["Ga", 0.0087, 0.6771, 0.7907], ["O", 0.7461, 0.3364, 0.8078], ["Si", 0.7119, 0.5819, 0.9419], ["O", 0.8983, 0.8755, 0.9069], ["Ga", 0.5083, 0.0181, 0.6878], ["O", 0.6797, 0.8474, 0.629], ["Si", 0.3915, 0.0233, 0.865], ["Ga", 0.1964, 0.1034, 0.6607], ["Si", 0.165, 0.6797, 0.9489], ["Si", 0.5108, 0.4457, 0.75], ["O", 0.0636, 0.9093, 0.6745], ["O", 0.9165, 0.6203, 0.824], ["Ga", 0.7405, 0.5775, 0.6907], ["O", 0.7651, 0.0686, 0.7337], ["O", 0.8886, 0.4992, 0.7675], ["Ga", 0.6928, 0.2549, 0.8815], ["Ga", 0.8596, 0.4512, 0.8417], ["Si", 0.6495, 0.3348, 0.6599], ["O", 0.655, 0.3051, 0.6276], ["O", 0.5961, 0.2507, 0.966], ["O", 0.1482, 0.804, 0.962], ["Si", 0.3319, 0.8299, 0.6428], ["O", 0.473, 0.0011, 0.7274], ["O", 0.7182, 0.0772, 0.7859], ["O", 0.3074, 0.1408, 0.6313], ["Ga", 0.9905, 0.1652, 0.8669], ["O", 0.2519, 0.2584, 0.9087], ["O", 0.5429, 0.9779, 0.9621], ["O", 0.6503, 0.608, 0.9142], ["O", 0.1519, 0.3147, 0.8593], ["O", 0.0568, 0.5378, 0.8525], ["O", 0.3369, 0.6773, 0.6325], ["Si", 0.3369, 0.5292, 0.6423], ["Si", 0.2697, 0.9782, 0.8073], ["Ga", 0.3122, 0.658, 0.7925], ["O", 0.8371, 0.2341, 0.9649], ["O", 0.4578, 0.781, 0.772], ["Si", 0.9072, 0.8323, 0.8742], ["Ga", 0.9652, 0.5801, 0.6499], ["O", 0.8084, 0.7049, 0.9633], ["Ga", 0.2274, 0.1902, 0.7266], ["O", 0.9283, 0.1439, 0.8269], ["O", 0.0616, 0.1945, 0.7224], ["O", 0.3062, 0.5578, 0.8204], ["O", 0.559, 0.4634, 0.9604], ["O", 0.5798, 0.2008, 0.6796], ["Ga", 0.0123, 0.0428, 0.8169], ["O", 0.668, 0.2594, 0.7534], ["O", 0.012, 0.045, 0.953], ["O", 0.4601, 0.5233, 0.6262], ["O", 0.7072, 0.7834, 0.773], ["O", 0.1705, 0.3497, 0.9622], ["Si", 0.9245, 0.8299, 0.6524], ["Si", 0.0026, 0.1852, 0.6902], ["Ga", 0.8616, 0.3856, 0.9426], ["O", 0.9451, 0.0159, 0.7782], ["Si", 0.0166, 0.4611, 0.7614], ["O", 0.1766, 0.0091, 0.7314], ["O", 0.4688, 0.5598, 0.7603], ["O", 0.9056, 0.6941, 0.6318], ["O", 0.1091, 0.2063, 0.6648], ["O", 0.1813, 0.6851, 0.9154], ["O", 0.471, 0.9537, 0.6277], ["O", 0.0291, 0.7937, 0.8743], ["O", 0.3913, 0.0353, 0.831], ["O", 0.1736, 0.8067, 0.814], ["Ga", 0.4984, 0.7989, 0.9463], ["O", 0.9082, 0.6509, 0.7105], ["O", 0.9652, 0.9792, 0.8553], ["Ga", 0.7529, 0.9996, 0.6503], ["O", 0.7632, 0.244, 0.9158], ["O", 0.9596, 0.7892, 0.773], ["O", 0.4697, 0.3988, 0.8718], ["O", 0.9519, 0.1344, 0.9047], ["O", 0.3438, 0.9891, 0.7776], ["Ga", 0.0613, 0.6111, 0.7083], ["O", 0.4968, 0.2779, 0.9165], ["Si", 0.8689, 0.8566, 0.7634], ["O", 0.5844, 0.4404, 0.6654], ["Si", 0.8983, 0.9982, 0.9248], ["O", 0.1076, 0.616, 0.6724], ["O", 0.4617, 0.8329, 0.9117], ["O", 0.3246, 0.1133, 0.8774], ["Si", 0.557, 0.7285, 0.7569], ["O", 0.1891, 0.8037, 0.6277], ["O", 0.8167, 0.2623, 0.853], ["Ga", 0.0871, 0.7179, 0.8488], ["O", 0.3004, 0.8521, 0.8719], ["O", 0.0305, 0.5252, 0.9599], ["O", 0.3467, 0.504, 0.6752], ["O", 0.9701, 0.4561, 0.6255], ["O", 0.0537, 0.4714, 0.7292], ["O", 0.1527, 0.7761, 0.7285], ["Ga", 0.2957, 0.9409, 0.7412], ["O", 0.3693, 0.2984, 0.7497], ["Ga", 0.7901, 0.1869, 0.817], ["Si", 0.319, 0.7443, 0.8943], ["Si", 0.7231, 0.3811, 0.7758], ["O", 0.1735, 0.0485, 0.8098], ["O", 0.6339, 0.9618, 0.6804], ["O", 0.7459, 0.9594, 0.9373], ["Si", 0.4971, 0.2962, 0.9498], ["O", 0.7899, 0.7486, 0.6731], ["O", 0.5851, 0.7721, 0.7246], ["O", 0.8584, 0.1629, 0.6287], ["O", 0.1313, 0.601, 0.7793], ["O", 0.5466, 0.0836, 0.8765], ["Ga", 0.2046, 0.4926, 0.8525], ["O", 0.7847, 0.4899, 0.9357], ["O", 0.3171, 0.6184, 0.8785], ["O", 0.76, 0.7117, 0.8621], ["O", 0.8799, 0.8779, 0.7294], ["O", 0.8784, 0.023, 0.6828], ["O", 0.8057, 0.4588, 0.6716], ["Ga", 0.0047, 0.3283, 0.645], ["O", 0.3075, 0.6882, 0.9624], ["O", 0.3359, 0.2054, 0.9622], ["O", 0.6306, 0.4566, 0.7719], ["O", 0.5714, 0.4882, 0.7168], ["O", 0.5569, 0.712, 0.9699], ["Ga", 0.6186, 0.0777, 0.7531], ["Ga", 0.1798, 0.2184, 0.9428], ["Ga", 0.6476, 0.5421, 0.8785], ["O", 0.9688, 0.9565, 0.6302], ["Si", 0.3809, 0.2671, 0.8918], ["Ga", 0.7, 0.0974, 0.9414], ["O", 0.9546, 0.2965, 0.6817]]}, "definitions": "The barrier for holes is the channel's valence edge less the insulator's, and that for electrons is the insulator's conduction edge less the channel's. By our own rule, the glass's valence edge passes over one filled level for every 20 anions, which in oxides usually puts it 0.2 to 0.7 eV under the highest, and with nitrogen can put it further. Its conduction edge passes over up to as many empty levels that are spread over fewer than ten atoms.", "run_times": ["r²SCAN and HSE06 on the channel's crystal (4 atoms): 11 s on 16 vCPUs (Intel Xeon).", "melt, quench and vibrations of the glass with PET-MAD, 6 runs (116 atoms): 2,761 to 3,453 s each on 4 vCPUs (AMD EPYC).", "r²SCAN relaxation of the glass in the DFT code, 6 runs (116 atoms): 217 to 787 s each on 16 vCPUs (AMD EPYC, Intel Xeon).", "levels of the glass in the DFT code, once with HSE06 and twice with dielectric-dependent PBE0, 6 runs (116 atoms): 516 to 884 s each on 16 vCPUs (AMD EPYC, Intel Xeon).", "melt and quench of the insulator on the channel with PET-MAD, 10 runs (304 atoms): 851 to 1,774 s each on 16 vCPUs (AMD EPYC, Intel Xeon).", "r²SCAN relaxation of the stack in the DFT code, 10 runs (394 atoms): 406 to 622 s each on 16 vCPUs (AMD EPYC, Intel Xeon)."]}